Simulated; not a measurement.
{"formula": "CuGePS", "space_group": "R3m", "property": "point defect", "of": {"defect": "Cu vacancy"}, "method": {"name": "HSE06 supercell at one k-point, with the atoms held where r²SCAN left them after a search in PBEsol, and corrected for its size", "program": "VASP 6.6.1, with our DFT code for the band gap and the permittivities, and pydefect 0.10.1 for the correction", "known_error": "This sort of defect wasn't checked systematically, but donors' levels deeper than 0.1 eV were 0.3 eV from measured ones on average, and anion vacancies' 0.5 eV; those tests had no host whose gap r²SCAN closes."}, "notes": ["A shallow level's depth isn't the hybrid's own, since the model takes its mass and permittivity from the study in r²SCAN.", "The remaining notes are on the crystal's structure and ground state.", "r²SCAN puts Cu's and Ag's filled d levels too high, so such a compound's gap is typically 0.6 to 1.1 eV too narrow, and can close."], "caution": "Some of these results are doubtful; see the notes after them.", "structure": {"cell": {"a": 3.747, "c": 18.463}, "sites": [["Cu", "3a", 0, 0, 0], ["Ge", "3a", 0, 0, 0.4928], ["P", "3a", 0, 0, 0.8798], ["S", "3a", 0, 0, 0.3731]], "relaxed_in": "r²SCAN", "starting_structure": "a calculated one, made by putting other elements into a structure from the Materials Project or the Crystallography Open Database and relaxing it with the learned potential PET-OMat"}, "values": {"host_band_gap_eV": 0.64, "stable_charges": [0, -1], "transition_levels": [{"charges": "0/-1", "above_valence_band_eV": 0.05, "below_conduction_band_eV": 0.59, "kind": "shallow acceptor"}]}, "ground_state": {"method": "r²SCAN", "program": "our DFT code", "energy_above_hull_meV_per_atom": 0, "magnetic_order": "none"}, "notes_on_the_results": {"notes": ["Charges from +1 to −1 were calculated, in a supercell of 48 atoms whose images lie 9.9 Å apart. There, at one mean-value k-point, away from Γ, VASP relaxed six defect structures with PBEsol, and then, with r²SCAN, the best at each charge that the defect held. A relaxation stops, often at its first step in the second functional, once it is predicted to gain under 4 meV more in the first or 8 meV in the second, and that gain is counted. One that runs out of steps may have up to 50 meV left. The size correction (after Kumagai and Oba) uses a static permittivity of 11.7 to 13.2 by axis, from our DFT code's perturbation theory with r²SCAN. That functional gives this crystal next to no gap, so the permittivity is a rough one, from a coarse k-mesh that avoids the points of high symmetry.", "VASP then ran HSE06 on two of the defect's structures and on the perfect cell, with the atoms held. Those are the states that were stable in r²SCAN or might become so, and the hybrid hasn't tested any other charge. The valence-band top is the perfect cell's highest level, moved by r²SCAN's step from its k-point to the true top, and the gap of 0.6 eV is HSE06's by our DFT code.", "As the Fermi level rises through the gap, the defect's charge goes from 0 to −1. (0/−1) is shallow: no deeper state of its hole was found, and a hydrogen-like model with a calculated band mass of 0.52 free-electron masses binds it by roughly 0.048 eV. No positive state was found to be stable in the gap.", "Counting from the valence-band top, the study from r²SCAN's energies, in the same gap, has (0/−1) shallow, about 0.048 eV from the valence-band top by a hydrogen-like model.", "At a charge of −1, its nearest P (at first 2.22 Å away) moves about 0.05 Å inwards, and its 3 nearest S (at first 2.28 Å away) move about 0.1 Å inwards.", "In HSE06 some of the charge is in a band at a charge of 0, so that state is left out.", "These further numbers aren't settled. A state at a charge of 0 isn't counted, since some of the charge is in a band. If it is counted, then by HSE06's own states, at 0 and −1, (0/−1) lies 0.05 eV above the valence-band top. The energy of so spread a hole depends on the cell. At its one k-point, the perfect crystal's highest filled level lies 0.26 eV below the valence-band top, and the hole gains up to 0.15 eV by exchange with itself.", "With so narrow a gap in r²SCAN the bands are far from parabolic, so the band mass is rough, and so is a shallow level's depth."]}, "run_times": {"this_property": ["Our DFT code, r²SCAN single point, 2 runs (4 atoms): 5 s (108 k-points) and 19 s (2,916 k-points) on 4 vCPUs (AMD EPYC).", "Our DFT code, HSE06 single point with band energies, 2 runs (4 atoms, 196 k-points): 21 s (bands at 1 k-point) and 25 s (bands at 3 k-points) on 16 vCPUs (AMD EPYC).", "Our DFT code, HSE06 single point (4 atoms, 196 k-points): 13 s on 16 vCPUs (AMD EPYC).", "Our DFT code, r²SCAN single point with band energies (4 atoms, 256 k-points, bands at 4 k-points): 6 s on 4 vCPUs (AMD EPYC).", "Our DFT code, r²SCAN DFPT permittivity and Born charges with their ground state (4 atoms, 108 k-points): 81 s on 4 vCPUs (AMD EPYC).", "Our DFT code, r²SCAN DFPT Γ-point phonons with their ground state (4 atoms, 108 k-points): 3.5 min on 4 vCPUs (AMD EPYC).", "pydefect, finite-size charge corrections, 6 runs: 2 to 3 s each on 4 vCPUs, summing to 16 s.", "Its runs, timed or not, include those on the perfect crystal, and the semilocal search for the defect's structures."]}}